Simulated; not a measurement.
{"formula": "La6SnS5", "space_group": "C2/m", "property": "Mössbauer parameters", "of": {"nucleus": "119Sn"}, "method": {"name": "r²SCAN+rVV10", "program": "dft", "known_error": "In our tests its isomer shifts missed 27 measured ones by 0.12 mm/s on average, and its splittings were typically a quarter off, and too large for tin(II)."}, "notes": ["The parameters are for atoms at rest. Velocities are for the γ ray of 23.87 keV. The splitting has the sign of eQVzz, for the excited level's tabulated quadrupole moment Q of −132 mb (Stone, IAEA, INDC(NDS)-0833, 2021).", "The isomer shift is against CaSnO₃ or SnO₂, from the density at the nucleus by a straight line that is fitted to the measured shifts of 27 sites. How well it ranks similar crystals hasn't been tested.", "Spin–orbit coupling is left out, which can move the gradients at and beside Sn. In our tests it moved some heavy elements' by next to nothing, and Bi's in Bi₂Se₃ by over half."], "caution": "Some of these results are doubtful; see the notes after them.", "structure": {"cell": {"a": 7.346, "b": 12.731, "c": 7.341, "beta": 109.54}, "sites": [["La", "4i", 0.2596, 0, 0.7424], ["La", "8j", 0.241, 0.3275, 0.7413], ["Sn", "2a", 0, 0, 0], ["S", "2d", 0, 0.5, 0.5], ["S", "4g", 0, 0.3326, 0], ["S", "4h", 0, 0.1618, 0.5]], "relaxed_in": "r²SCAN+rVV10", "starting_structure": "a calculated one from the Alexandria database"}, "values": {"sites": {"Sn": {"isomer_shift_mm_per_s": 2.03, "quadrupole_splitting_mm_per_s": -0.07}}}, "ground_state": {"method": "r²SCAN+rVV10", "program": "dft", "energy_above_hull_meV_per_atom": 31, "magnetic_order": "none"}, "notes_on_the_results": {"notes": ["At Sn, a coarser mesh of k-points changes the quadrupole splitting by 0.02 mm/s.", "So its gradient, in 10²¹ V/m², isn't given as a value: Vzz = +0.86 towards a neighbouring La and η = 0.32.", "By Löwdin's projections, Sn's valence shell holds 1.34 s and 3.20 p electrons, of which the p orbital along the axis of Vzz holds 1.06 electrons, and the two across it 1.07 each on average. These counts move charge from anions to cations, so they compare only between sites with like neighbours, and to about 0.03 electron. In our tests an imbalance of under 0.2 electron followed the gradient poorly. In a few test crystals an s electron was worth about +3.6 mm/s of shift, and a p electron −0.4."]}, "run_times": {"this_property": ["r²SCAN+rVV10 single point with electric field gradients, 2 runs (12 atoms): 15 s (288 k-points) and 27 s (576 k-points) on 16 vCPUs (AMD EPYC).", "r²SCAN+rVV10 single point (12 atoms, 256 k-points): 43 s on 16 vCPUs (AMD EPYC).", "Together these used 23 vCPU-minutes."]}}